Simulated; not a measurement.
{"formula": "ScPO4", "space_group": "P6_422", "property": "electric field gradients and quadrupole couplings", "method": {"name": "r²SCAN", "program": "dft", "known_error": "In our tests on 74 crystals, 83 quadrupole couplings of various elements lay typically 10% from the measured ones, and within 25% four times in five, though small ones can be far off."}, "notes": ["The gradients are for atoms at rest. Vzz is the tensor's principal value of largest size. A coupling is the size of eQVzz/h, for the isotope's tabulated quadrupole moment Q (Stone, IAEA, INDC(NDS)-0833, 2021).", "The remaining notes are on the crystal's structure and ground state.", "The gap in r²SCAN is typically 20 to 30% too narrow, by our tests."], "values": {"sites": {"Sc": {"Vzz_1e21_V_per_m2": 3.25, "asymmetry": 0.37, "Vzz_axis": "at right angles to c", "isotope": "45Sc", "quadrupole_coupling_size_MHz": 17.3, "highest_NQR_line_MHz": 3.65}, "P": {"Vzz_1e21_V_per_m2": 0.27, "asymmetry": 0.45}, "O": {"Vzz_1e21_V_per_m2": 9.05, "asymmetry": 0.01, "isotope": "17O", "quadrupole_coupling_size_MHz": 5.6, "highest_NQR_line_MHz": 1.68}}}, "structure": {"cell": {"a": 5.501, "c": 12.234}, "sites": [["Sc", "3c", 0.5, 0, 0], ["P", "3d", 0.5, 0, 0.5], ["O", "12k", 0.1842, 0.4297, 0.7612]], "relaxed_in": "r²SCAN", "starting_structure": "a calculated one from the Open Quantum Materials Database"}, "ground_state": {"method": "r²SCAN", "program": "dft", "energy_above_hull_meV_per_atom": 156, "magnetic_order": "none"}, "notes_on_the_results": {"notes": ["The remaining notes are on the crystal's structure and ground state.", "The crystal lies 156 meV per atom above another structure of this formula, a measured one (COD 9001949) in space group I4_1/amd."]}, "run_times": {"this_property": ["r²SCAN single point with electric field gradients (18 atoms, 147 k-points): 25 s on 4 vCPUs (Intel Xeon)."]}}